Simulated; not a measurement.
{"formula": "LiCdZnF6", "space_group": "P4_2nm", "property": "Bader charges", "method": {"name": "r²SCAN, with Bader's analysis of the density", "program": "our DFT code", "known_error": "In our tests on over 100 crystals, our DFT code's and VASP's mean charges of an element differed by 0.01 e in the median, and by about 0.3 e at most, in perchlorates, where our DFT code's match a calculation with all the electrons."}, "notes": ["A Bader charge is not an oxidation state: in a salt it's usually smaller, and in an alloy it also counts how the atoms share the space.", "Our own script averages the atoms' charges, and gives any maximum of the density on a bond between two like atoms of a non-metal or metalloid to those atoms.", "Electrons between the atoms, as in an electride, count as an atom's unless the density has a maximum there.", "The remaining notes are on the crystal's structure and ground state.", "Without a U, r²SCAN can turn an insulating oxide or halide with moments into a metal.", "r²SCAN can give a metal moments that are too large, or that the real one lacks, and can choose the wrong order."], "caution": "The crystal's structure or ground state is in some doubt; see the notes after the results.", "structure": {"cell": {"a": 4.742, "c": 9.623}, "sites": [["Li", "2a", 0, 0, 0], ["Cd", "2a", 0, 0, 0.3358], ["Zn", "2a", 0, 0, 0.6655], ["F", "4c", 0.1829, 0.1829, 0.8285], ["F", "4c", 0.2021, 0.2021, 0.5158], ["F", "4c", 0.2129, 0.2129, 0.1628]], "relaxed_in": "r²SCAN", "starting_structure": "a calculated one from the Alexandria database"}, "values": {"mean_charges_e": {"Li": 0.93, "Cd": 1.6, "Zn": 1.67, "F": -0.7}, "mean_basin_volumes_Å3": {"Li": 3.1, "Cd": 13.4, "Zn": 7.8, "F": 14.0}}, "ground_state": {"method": "r²SCAN", "program": "our DFT code", "energy_above_hull_meV_per_atom": 46, "magnetic_order": "ferromagnetic", "kind_of_order_is_decided_in_this_method": false}, "notes_on_the_results": {"notes": ["The remaining notes are on the crystal's structure and ground state.", "The magnetic order is undecided, since the lowest states are too close to rank with confidence."]}, "run_times": {"this_property": ["Our DFT code, r²SCAN single point with Bader charges (18 atoms, 512 k-points, spin-polarised): 94 s on 16 vCPUs (Intel Xeon)."]}}